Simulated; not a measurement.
{"formula": "Cu6Zn3As4S12", "space_group": "R3", "property": "point defect", "of": {"defect": "As on Zn's site"}, "method": {"name": "r²SCAN supercell at one k-point, searched from several starting structures in PBEsol, corrected for its size, and set against HSE06's band edges", "program": "VASP 6.6.1, with our DFT code for the band edges and the permittivity, and pydefect 0.10.1 for the correction", "known_error": "This sort of defect wasn't checked systematically, but donors' levels deeper than 0.1 eV were 0.4 eV from measured ones on average, and anion vacancies' 0.6 eV; formation energies were 0.5 eV off for Schottky and Frenkel pairs, nearly all in halides, and a like calculation of neutral oxygen vacancies was 0.8 eV off."}, "notes": ["Charges from +3 to −1 were calculated, in a supercell of 50 atoms whose images lie 9.9 Å apart. There, at one mean-value k-point, away from Γ, VASP relaxed 19 defect structures with PBEsol, and then, with r²SCAN, the best at each charge that the defect held. A relaxation stops, often at its first step in the second functional, once it is predicted to gain under 4 meV more in the first or 8 meV in the second, and that gain is counted. One that runs out of steps may have up to 50 meV left. The size correction (after Kumagai and Oba) uses a static permittivity of 12.1 to 12.3 by axis.", "Only the nearest neighbours are listed, so longer bonds may be left out.", "The remaining notes are on the crystal's structure and ground state.", "r²SCAN puts Cu's and Ag's filled d levels too high, so such a compound's gap is typically 0.6 to 1.1 eV too narrow, and can close."], "caution": "Some of these results are doubtful; see the notes after them.", "values": {"host_band_gap_eV": 1.64, "stable_charges": [1, -1], "further_charges_may_be_stable": true, "transition_levels": [{"charges": "+1/-1", "above_valence_band_eV": 0.64, "below_conduction_band_eV": 0.99}], "formation_energy_with_fermi_level_at_valence_band_top_eV": {"+1": 1.02, "-1": 2.3}, "formation_energy_with_fermi_level_in_mid_gap_eV": 1.48, "growth_for_these_energies": {"favours_the_defect": "most", "chemical_potentials_from_elements_at_0_K_eV": {"As": 0.0, "Zn": -1.63}, "in_equilibrium_with": ["the phases into which the crystal would decompose, in its place", "solid As₄S₄ from the Materials Project", "solid ZnS from the Materials Project"]}}, "structure": {"cell": {"a": 13.43, "c": 9.141}, "sites": [["Cu", "9b", 0.037, 0.592, 0], ["Cu", "9b", 0.0526, 0.1674, 0.6776], ["Zn", "9b", 0.1067, 0.3584, 0.9963], ["As", "3a", 0, 0, 0.3121], ["As", "9b", 0.1629, 0.1168, 0.9969], ["S", "9b", 0.0311, 0.5977, 0.7501], ["S", "9b", 0.0453, 0.1694, 0.4274], ["S", "9b", 0.1052, 0.3551, 0.7393], ["S", "9b", 0.1921, 0.1317, 0.7541]], "relaxed_in": "r²SCAN", "starting_structure": "a calculated one from the Materials Cloud three-dimensional crystals database, as copied in the data set Massive Atomic Diversity"}, "ground_state": {"method": "r²SCAN", "program": "our DFT code", "energy_above_hull_meV_per_atom": 32, "magnetic_order": "none"}, "notes_on_the_results": {"notes": ["Aligned by the mean electrostatic potential, HSE06's valence-band top lies 0.55 eV below r²SCAN's, and its conduction-band bottom 0.16 eV above r²SCAN's, whose gap is 0.93 eV with the supercell's settings. Unless it is said below, a deep level stays put while those edges move, so its depth changes by that edge's shift.", "The level (+1/−1) takes more than one electron at once, but there the charge 0 lies 0.05 eV higher, so near that a negative U isn't shown.", "At a charge of +1, it has 4 S at 2.31 to 2.63 Å, where Zn had 4 S at 2.32 to 2.37 Å. At a charge of −1, it has 3 S at 2.33 to 2.65 Å and 1 As at 2.58 Å, where Zn had 4 S at 2.32 to 2.37 Å (of which 1 S is now 3.17 Å away), and lies 0.7 Å off the site.", "These energies put the crystal 32 meV per atom above its competing phases of other formulas, so it is taken as level with them, which narrows the chemical potentials' range or fixes them.", "At a charge of +1 the defect can capture an electron from the conduction-band bottom, which frees 0.95 eV. Its luminescence isn't settled, since its level (+1/0) turns on whether one of its orbitals moves with a band edge, which is in doubt, so these numbers are only for information. The atoms then move, by 7.5 amu^½ Å in mass-weighted distance, and give 0.42 eV to phonons, so the emission peaks at 0.53 eV. Of that relaxation, 0.03 eV is the correction for the cell's size, mostly for the ions' polarisation beyond it. The motion and its forces are only those within the cell. By the forces that set off that motion, the phonons' mean energy is 18 meV, and so the Huang–Rhys factor is 23. That makes the band 0.20 eV wide at half its height in the cold, and 0.35 eV at 300 K. The two states' parabolas cross 0.17 eV up, which is the classical barrier to capture without light. Any error in HSE06's gap passes into these energies. This capture is at the level (+1/0), 0.69 eV above the valence-band top and 0.95 eV below the conduction-band bottom. That isn't among the levels above, since the state at a charge of 0 misses being stable by 0.05 eV where it comes nearest. In that state, with one unpaired electron and 36% of the atoms' spin on one As, it has 3 S at 2.34 to 2.62 Å, where Zn had 4 S at 2.32 to 2.37 Å (of which 1 S is now 3.10 Å away), and lies 0.7 Å off the site.", "These numbers aren't settled, and are only for information. With the Fermi level at the valence-band top, the formation energy came out at 1.71 eV at a charge of 0."]}, "run_times": {"this_property": ["Our DFT code, r²SCAN single point (25 atoms, 3×3×3 k-mesh): 21 s on 4 vCPUs (AMD EPYC).", "Our DFT code, HSE06 single point with band energies (25 atoms, 28 k-points, bands at 2 k-points): 4.5 min on 16 vCPUs (AMD EPYC).", "Our DFT code, r²SCAN single point with band energies (25 atoms, 54 k-points, bands at 4 k-points): 17 s on 16 vCPUs (AMD EPYC).", "Our DFT code, r²SCAN DFPT Γ-point phonons, permittivity and Born charges with their ground state (25 atoms, 4×4×4 k-mesh, further k-points of its own for the field's response): 6.5 min on 16 vCPUs (AMD EPYC).", "pydefect, finite-size charge corrections, 19 runs: 2 to 3 s each on 4 vCPUs (AMD EPYC), summing to 43 s.", "Its runs, timed or not, include those on the perfect crystal, and any on an element, but not those behind its hull of competing phases."]}}